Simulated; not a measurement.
{"material": "amorphous SiO₂/largely crystalline HfO₂ with an oxide layer of 50% Ba and 50% Li", "family": "dipole layers between amorphous silica and largely crystalline hafnia", "design": {"dopant": "Li", "codopant": "Ba", "share": 50}, "added_cations_1e14_per_cm2": {"Ba": 3.63, "Li": 3.63}, "method": "Learned potentials made this structure. NEP89 quenched the two films, and PET-MAD relaxed them, and then, with every mass set to 25 u, melted the middle of the stack at 5000 K, held it at 3200 K for 4.5 ps, cooled it to 1400 K in 9 ps and then to 100 K, and relaxed it. r²SCAN at 500 eV (PAW, Γ point, dipole correction) then relaxed it for up to 12 steps, towards 0.12 eV/Å. Atoms tagged 0 stayed where the potentials put them, and those tagged 2 moved as one body. The undoped stacks' and crystalline oxides' values were calculated beforehand in the DFT code, with the same PAW files. A threshold shift is the vacuum step of a blank, which is the same stack with a layer of HfO₂, less this stack's.", "check_against_measurements": "This method missed its check: for six elements, differences between mean shifts were 0.32 V off, where 0.25 was allowed and predicting no change gives 0.44. That supports a large change's direction, and not its size. The other quantities are unchecked. No measured shift was compared for Ba. No measured shift was compared for Li.", "limits": "There is no silicon channel, gate metal or fixed charge, and the layer was put at the interface by hand. The potentials have no explicit long-range electrostatics. PET-MAD's energies favour large dipoles more than r²SCAN's do, so it probably exaggerates differences between layers. The slab's free faces can set its gap. The melt's height is fixed by an assumed volume for each oxide, which the added thickness mostly repeats.", "note": "This is one small glass. Its step scatters from glass to glass by 0.6 to 1.2 V, depending on the layer, so only the mean of many is a prediction. A state's shares are as the DFT code divides it among the atoms, and another division would give other shares.", "zero_of_the_shifts": "The blank only adds HfO₂ to HfO₂, which should shift nothing, yet its vacuum step lies 0.26 ± 0.05 V from that of the stack with no layer, for an unknown cause. So the zero of these shifts is unsure by about that much, and those from the blank were mostly more negative than the measured ones.", "threshold_shift_of_all_cells_V": {"mean": -1.158, "standard_error": 0.077, "cells": 126, "mean_from_the_stack_with_no_layer": -0.893}, "r2SCAN": {"vacuum_step_hafnia_less_silica_eV": -1.683, "slab_gap_eV": 3.539, "highest_filled_state_shares": {"O": 0.95, "Si": 0.04, "Hf": 0.0, "Li": 0.0, "Ba": 0.01}, "lowest_empty_state_shares": {"O": 0.5, "Si": 0.01, "Hf": 0.42, "Li": 0.0, "Ba": 0.08}, "threshold_shift_V": -0.703, "largest_force_left_eV_per_angstrom": 0.088, "dopants": {"Ba": {"effective_coordination_number": 5.69, "oxygen_bond_angstrom": 2.79, "share_of_its_oxygens_on_Si": 0.52, "share_of_its_oxygens_on_Hf": 0.61}, "Li": {"effective_coordination_number": 3.13, "oxygen_bond_angstrom": 1.99, "share_of_its_oxygens_on_Si": 0.55, "share_of_its_oxygens_on_Hf": 0.55}}, "Si_O_Si_bridges": 42, "oxygens_on_one_Si": 12, "O_O_bonds": 0}, "structure_from_the_learned_potentials": {"cell_angstrom": [10.5, 10.5, 29.0], "elements": "O Si Si Si O O O Si O O O Si Si O Si O Si Si Si O Si O O Si O O O Si Si O O O O O Si O O Si O O Si O O O O Si O O Si O O O O Si O Si O O O Si Si O O Si O O O O O O O O Hf O O Hf O O O O Hf O O Hf Hf O Hf O O O Hf O Hf O O O O O Hf O Hf O O O Hf O O Hf O O Hf Hf O O Hf O O O O Hf Hf O O O O Hf O Hf O O Hf O O O Hf O O O Hf O Hf O O Hf O Li Ba Li Ba Li Ba Ba O O Li O O O", "tags": "11100011111001000110111001011001110001011000001100101011000001110010000121212211121221122211111221212111221211112122221122111122221211222222112111111111111111", "positions_angstrom": [[1.327, 6.643, 12.902], [4.164, 4.729, 11.473], [6.401, 7.38, 9.442], [1.159, 3.825, 6.199], [6.919, 7.622, 6.215], [6.469, 1.469, 6.436], [9.905, 4.353, 10.223], [8.761, 3.563, 11.14], [1.912, 8.807, 19.984], [7.814, 0.461, 11.394], [2.574, 9.464, 13.685], [8.874, 3.632, 6.525], [10.361, 4.846, 8.7], [1.808, 4.47, 14.616], [3.841, 4.795, 6.003], [1.033, 4.197, 7.786], [7.846, 0.888, 7.114], [7.162, 1.221, 10.09], [4.694, 9.975, 10.146], [4.77, 3.497, 5.604], [6.677, 4.645, 13.031], [10.154, 0.837, 10.408], [4.797, 0.488, 14.101], [8.081, 8.376, 7.099], [1.217, 0.791, 8.436], [6.624, 3.774, 14.381], [1.856, 8.238, 7.617], [4.097, 9.854, 13.257], [0.724, 10.347, 9.709], [8.982, 2.022, 6.818], [10.392, 9.069, 9.069], [6.304, 6.188, 13.446], [5.508, 8.588, 10.095], [9.861, 10.451, 18.034], [2.26, 1.358, 7.333], [3.602, 4.779, 7.602], [3.718, 9.927, 8.827], [9.36, 0.867, 11.816], [2.317, 4.683, 5.411], [7.608, 2.801, 10.271], [2.279, 5.494, 13.462], [7.567, 8.204, 8.658], [1.594, 2.268, 6.185], [10.159, 4.002, 5.573], [4.715, 6.122, 5.682], [6.066, 3.047, 6.487], [5.479, 4.037, 12.119], [5.594, 0.851, 10.035], [0.318, 7.854, 8.092], [0.245, 6.421, 8.866], [1.541, 9.66, 10.885], [8.157, 9.908, 6.558], [8.102, 4.636, 12.207], [4.162, 3.597, 8.545], [9.42, 2.471, 12.132], [4.861, 6.877, 13.108], [7.372, 3.883, 5.963], [3.384, 2.216, 8.146], [7.768, 0.681, 8.699], [3.17, 9.232, 7.45], [5.41, 7.195, 6.691], [3.986, 4.091, 10.034], [7.132, 6.534, 10.553], [9.131, 6.604, 16.279], [5.585, 6.609, 8.206], [2.811, 0.039, 6.557], [4.048, 10.091, 11.618], [9.612, 7.793, 6.972], [8.996, 4.578, 7.847], [4.389, 8.449, 6.759], [5.712, 3.369, 8.059], [4.38, 6.367, 11.614], [4.244, 0.024, 23.16], [7.384, 8.796, 19.896], [5.717, 0.025, 21.776], [3.19, 10.484, 19.433], [2.952, 8.781, 23.533], [8.237, 7.023, 21.581], [4.365, 1.798, 19.636], [9.37, 2.953, 14.892], [8.002, 6.78, 19.413], [8.24, 3.524, 21.582], [9.266, 7.921, 15.383], [4.244, 3.524, 23.163], [6.829, 5.277, 22.067], [1.107, 1.736, 16.171], [7.864, 3.478, 16.045], [5.712, 7.025, 21.773], [0.145, 1.774, 23.584], [0.145, 8.775, 23.586], [0.568, 1.554, 18.174], [7.071, 1.764, 19.834], [0.541, 5.542, 18.305], [6.704, 1.815, 16.105], [1.942, 6.954, 17.843], [2.991, 0.025, 21.575], [5.392, 8.773, 23.589], [4.408, 8.616, 19.552], [9.496, 3.524, 23.164], [6.997, 5.207, 19.981], [1.578, 5.279, 22.062], [1.828, 1.776, 19.827], [2.064, 0.151, 17.838], [1.522, 3.776, 17.883], [1.582, 1.776, 22.06], [0.46, 7.028, 21.771], [9.352, 7.074, 17.88], [6.832, 1.774, 22.069], [7.202, 0.03, 17.944], [9.498, 3.264, 17.497], [0.509, 3.554, 15.773], [8.337, 3.531, 19.416], [5.716, 3.525, 21.776], [1.733, 5.372, 19.973], [1.581, 8.777, 22.059], [0.466, 0.026, 21.77], [0.143, 5.276, 23.586], [5.39, 5.276, 23.589], [3.712, 6.206, 14.108], [3.207, 3.492, 19.249], [9.494, 7.025, 23.163], [8.242, 0.018, 21.583], [4.097, 5.322, 19.022], [9.479, 5.236, 19.559], [4.658, 10.478, 17.773], [5.957, 9.008, 18.402], [2.989, 3.527, 21.579], [9.499, 0.022, 23.162], [8.203, 5.277, 23.537], [8.205, 1.777, 23.538], [8.508, 0.236, 19.473], [2.949, 5.281, 23.532], [4.158, 2.938, 17.419], [7.898, 5.57, 16.076], [6.83, 8.775, 22.066], [2.985, 7.034, 21.577], [0.464, 3.527, 21.771], [2.953, 1.778, 23.532], [4.241, 7.026, 23.161], [5.393, 1.774, 23.589], [3.037, 7.042, 19.528], [6.911, 3.58, 17.938], [8.203, 8.774, 23.539], [5.766, 1.783, 18.038], [9.87, 10.443, 13.007], [3.064, 1.348, 16.556], [8.354, 10.427, 15.224], [5.623, 2.011, 14.51], [1.378, 8.787, 15.972], [2.16, 8.253, 12.05], [9.268, 7.255, 11.552], [5.037, 5.348, 16.612], [10.482, 5.606, 16.257], [9.615, 1.915, 19.701], [1.288, 10.354, 12.625], [6.547, 7.217, 17.928], [2.812, 4.458, 12.292], [5.002, 8.437, 13.368]]}, "structure_after_r2SCAN": {"cell_angstrom": [10.5, 10.5, 29.0], "elements": "O Si Si Si O O O Si O O O Si Si O Si O Si Si Si O Si O O Si O O O Si Si O O O O O Si O O Si O O Si O O O O Si O O Si O O O O Si O Si O O O Si Si O O Si O O O O O O O O Hf O O Hf O O O O Hf O O Hf Hf O Hf O O O Hf O Hf O O O O O Hf O Hf O O O Hf O O Hf O O Hf Hf O O Hf O O O O Hf Hf O O O O Hf O Hf O O Hf O O O Hf O O O Hf O Hf O O Hf O Li Ba Li Ba Li Ba Ba O O Li O O O", "tags": "11100011111001000110111001011001110001011000001100101011000001110010000121212211121221122211111221212111221211112122221122111122221211222222112111111111111111", "positions_angstrom": [[1.288, 6.615, 13.087], [4.158, 4.828, 11.404], [6.398, 7.396, 9.44], [1.159, 3.825, 6.199], [6.919, 7.622, 6.215], [6.469, 1.469, 6.436], [9.926, 4.339, 10.214], [8.764, 3.562, 11.096], [2.161, 8.537, 19.653], [7.761, 0.496, 11.37], [2.515, 9.33, 13.512], [8.874, 3.632, 6.525], [10.361, 4.846, 8.7], [2.085, 4.321, 14.575], [3.841, 4.795, 6.003], [1.033, 4.197, 7.786], [7.846, 0.888, 7.114], [7.134, 1.258, 10.054], [4.704, 10.011, 10.124], [4.77, 3.497, 5.604], [6.674, 4.665, 12.957], [10.121, 0.808, 10.345], [4.43, 0.522, 14.216], [8.081, 8.376, 7.099], [1.217, 0.791, 8.436], [6.61, 3.715, 14.255], [1.856, 8.238, 7.617], [4.018, 9.854, 13.218], [0.725, 10.338, 9.682], [8.982, 2.022, 6.818], [10.392, 9.069, 9.069], [6.321, 6.214, 13.413], [5.522, 8.626, 10.091], [10.09, 10.182, 17.727], [2.26, 1.358, 7.333], [3.602, 4.779, 7.602], [3.718, 9.927, 8.827], [9.329, 0.846, 11.74], [2.317, 4.683, 5.411], [7.584, 2.834, 10.239], [2.334, 5.476, 13.475], [7.567, 8.204, 8.658], [1.594, 2.268, 6.185], [10.159, 4.002, 5.573], [4.715, 6.122, 5.682], [6.066, 3.047, 6.487], [5.463, 4.123, 12.04], [5.566, 0.906, 9.977], [0.318, 7.854, 8.092], [0.245, 6.421, 8.866], [1.592, 9.681, 10.838], [8.157, 9.908, 6.558], [8.116, 4.637, 12.177], [4.162, 3.597, 8.545], [9.425, 2.446, 12.05], [4.89, 6.944, 13.061], [7.372, 3.883, 5.963], [3.384, 2.216, 8.146], [7.768, 0.681, 8.699], [3.17, 9.232, 7.45], [5.41, 7.195, 6.691], [3.955, 4.12, 10.01], [7.095, 6.554, 10.577], [9.306, 6.387, 15.997], [5.585, 6.609, 8.206], [2.811, 0.039, 6.557], [4.11, 10.189, 11.619], [9.612, 7.793, 6.972], [8.996, 4.578, 7.847], [4.389, 8.449, 6.759], [5.712, 3.369, 8.059], [4.381, 6.465, 11.571], [4.5, -0.233, 22.841], [7.61, 8.548, 19.58], [5.972, -0.232, 21.456], [3.427, 10.216, 19.088], [3.207, 8.525, 23.214], [8.492, 6.767, 21.262], [4.617, 1.549, 19.336], [9.525, 2.869, 14.586], [8.229, 6.527, 19.094], [8.496, 3.268, 21.263], [9.395, 7.66, 15.031], [4.5, 3.268, 22.844], [7.084, 5.021, 21.748], [1.163, 1.432, 15.818], [8.017, 3.294, 15.759], [5.967, 6.769, 21.454], [0.401, 1.518, 23.264], [0.4, 8.519, 23.267], [0.828, 1.272, 17.863], [7.316, 1.512, 19.529], [0.8, 5.318, 17.998], [6.925, 1.579, 15.77], [2.27, 6.655, 17.504], [3.247, -0.231, 21.256], [5.648, 8.517, 23.27], [4.665, 8.354, 19.232], [9.752, 3.268, 22.845], [7.249, 4.951, 19.666], [1.834, 5.022, 21.742], [2.081, 1.503, 19.512], [2.298, -0.111, 17.494], [1.684, 3.504, 17.585], [1.837, 1.52, 21.741], [0.716, 6.771, 21.452], [9.587, 6.908, 17.574], [7.087, 1.518, 21.75], [7.444, -0.195, 17.639], [9.654, 2.972, 17.177], [0.67, 3.309, 15.527], [8.57, 3.273, 19.088], [5.972, 3.269, 21.457], [1.957, 5.147, 19.659], [1.836, 8.52, 21.74], [0.721, -0.23, 21.451], [0.399, 5.02, 23.267], [5.645, 5.019, 23.27], [3.753, 6.259, 14.062], [3.443, 3.21, 18.931], [9.75, 6.769, 22.844], [8.498, -0.238, 21.264], [4.343, 5.035, 18.781], [9.707, 4.988, 19.193], [4.898, 10.224, 17.486], [6.21, 8.758, 18.08], [3.245, 3.27, 21.26], [9.755, -0.234, 22.843], [8.458, 5.021, 23.218], [8.461, 1.52, 23.219], [8.739, -0.007, 19.175], [3.205, 5.024, 23.213], [4.37, 2.708, 17.122], [8.065, 5.368, 15.842], [7.086, 8.519, 21.747], [3.24, 6.778, 21.258], [0.72, 3.271, 21.452], [3.208, 1.521, 23.213], [4.497, 6.77, 22.842], [5.649, 1.518, 23.27], [3.319, 6.776, 19.222], [7.098, 3.33, 17.654], [8.458, 8.518, 23.22], [5.976, 1.54, 17.723], [9.879, 10.376, 12.875], [3.329, 0.926, 15.867], [8.887, 10.374, 15.281], [5.712, 1.829, 14.324], [1.507, 8.357, 15.678], [2.067, 8.196, 11.983], [9.151, 7.266, 11.818], [5.169, 5.13, 16.337], [10.65, 5.388, 15.981], [9.866, 1.655, 19.382], [1.296, 10.389, 12.533], [6.758, 6.959, 17.63], [2.79, 4.571, 12.189], [5.032, 8.506, 13.364]]}, "run_times": ["melt and quench of 2 cells with the learned potential PET-MAD, 64 runs (158 atoms): 1,966 to 4,964 s each on 4 vCPUs (AMD EPYC, Intel Xeon).", "r²SCAN relaxation, 126 runs (158 atoms): 101 to 1,729 s each on 16 vCPUs (AMD EPYC, Intel Xeon).", "HSE06 single point, 4 runs (158 atoms): 410 to 620 s each on 16 vCPUs (AMD EPYC)."]}